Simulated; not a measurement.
{"formula": "Ba5Sn2As", "space_group": "I4/mcm", "property": "electric field gradients and quadrupole couplings", "method": {"name": "r²SCAN", "program": "dft", "known_error": "In our tests on 74 crystals, none a known magnet or with a U, 83 quadrupole couplings lay typically 10% from the measured ones, but small ones can be far off, and in four salts with nearly degenerate d orbitals Fe's Mössbauer splittings were mostly 1.6 to 3 times too large."}, "notes": ["The gradients are for atoms at rest. Vzz is the tensor's principal value of largest size. A coupling is the size of eQVzz/h, for the isotope's tabulated quadrupole moment Q (Stone, IAEA, INDC(NDS)-0833, 2021). A site's number counts its element's sites in the structure's order.", "Spin–orbit coupling is left out, which can move the gradients at and beside Sn. In our tests it moved some heavy elements' by next to nothing, and Bi's in Bi₂Se₃ by over half.", "The gradients are those of the magnetic state, whose order, uneven filling of the orbitals or slight distortion can give a site a gradient or an asymmetry that the structure's symmetry forbids. Where it makes a site's atoms differ, the largest is given. An NQR line leaves out the hyperfine field of that order, which would split it."], "caution": "Some of these results are doubtful; see the notes after them.", "values": {"sites": {"Ba1": {"Vzz_1e21_V_per_m2": 15.4, "asymmetry": 0.0, "isotope": "137Ba", "quadrupole_coupling_size_MHz": 87.7, "highest_NQR_line_MHz": 43.8}, "Ba2": {"Vzz_1e21_V_per_m2": 5.49, "asymmetry": 0.1, "isotope": "137Ba", "quadrupole_coupling_size_MHz": 31.3, "highest_NQR_line_MHz": 15.7}, "Sn": {"Vzz_1e21_V_per_m2": 19.1, "asymmetry": 0.29}, "As": {"Vzz_1e21_V_per_m2": 2.85, "asymmetry": 0.0, "Vzz_axis": "along c", "isotope": "75As", "quadrupole_coupling_size_MHz": 21.4, "highest_NQR_line_MHz": 10.7}}}, "structure": {"cell": {"a": 8.994, "c": 16.233}, "sites": [["Ba", "4c", 0, 0, 0], ["Ba", "16l", 0.1754, 0.6754, 0.1488], ["Sn", "8h", 0.3842, 0.8842, 0], ["As", "4a", 0, 0, 0.25]], "relaxed_in": "r²SCAN", "starting_structure": "a guess, made by putting other elements into a known structure and scaling its cell"}, "ground_state": {"method": "r²SCAN", "program": "dft", "energy_above_hull_meV_per_atom": 77, "magnetic_order": "ferromagnetic", "kind_of_order_is_decided_in_this_method": false}, "notes_on_the_results": {"notes": ["By Löwdin's projections, As's p orbital along the axis of Vzz holds 1.33 electrons, and the two across it 1.35 each on average. These counts move charge from anions to cations, so they compare only between sites with like neighbours, and to about 0.03 electron. In our tests an imbalance of under 0.2 electron followed the gradient poorly.", "At Ba1, Ba2 and Sn, a coarser mesh of k-points may change the gradient by up to a quarter, or by 0.04 × 10²¹ V/m² where it is small.", "The remaining notes are on the crystal's structure and ground state.", "The magnetic order is undecided, since a rougher run with opposed spins, which are slight within the atomic spheres, ended near or below parallel spins and wasn't followed up. DFT often gives a metal weak moments that the real one lacks, so this one's may not be real."]}, "run_times": {"this_property": ["r²SCAN single point with electric field gradients, 2 runs (16 atoms, spin-polarised): 35 s (147 k-points) and 50 s (288 k-points) on 16 vCPUs (AMD EPYC).", "r²SCAN single point (16 atoms, 147 k-points, spin-polarised): 48 s on 16 vCPUs (AMD EPYC).", "Together these used 35 vCPU-minutes."]}}